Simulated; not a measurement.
{"formula": "ZnAl4As4Se", "space_group": "R3m", "property": "spin–orbit splittings at the band edges", "method": {"name": "r²SCAN with spin–orbit coupling", "program": "dft", "known_error": "In our tests on 11 semiconductors with no atom heavier than tellurium, r²SCAN's split-off energies were typically 5% under the measured ones (in Carrier and Wei, arXiv:cond-mat/0403409), while its gaps are usually too narrow, and its spin splittings have had only one test against measurement (Sakano et al., arXiv:1205.3005)."}, "notes": ["The bands, and so the gap, were made self-consistent with spin–orbit coupling, with no atom moved.", "Coordinates of k are in the reciprocal axes of the conventional cell.", "The remaining notes are on the crystal's structure and ground state.", "The gap in r²SCAN is typically 20 to 30% too narrow, by our tests."], "caution": "Some of these results are doubtful; see the notes after them.", "values": {"r²SCAN_gap_without_the_coupling_eV": 1.84, "r²SCAN_gap_with_the_coupling_eV": 1.75, "valence_top_at": "Γ", "conduction_bottom_at": "zone-boundary point k = (0, 0.5, 1)", "valence_spin_splitting_meV": 0, "valence_spin_splitting_coefficient_α_eV_Å": "under 0.05", "conduction_spin_splitting_meV": 0, "conduction_spin_splitting_coefficient_α_eV_Å": "under 0.05"}, "structure": {"cell": {"a": 4.014, "c": 49.143}, "sites": [["Zn", "3a", 0, 0, 0], ["Al", "3a", 0, 0, 0.1985], ["Al", "3a", 0, 0, 0.3984], ["Al", "3a", 0, 0, 0.5984], ["Al", "3a", 0, 0, 0.7984], ["As", "3a", 0, 0, 0.0488], ["As", "3a", 0, 0, 0.2489], ["As", "3a", 0, 0, 0.4487], ["As", "3a", 0, 0, 0.8487], ["Se", "3a", 0, 0, 0.6476]], "relaxed_in": "r²SCAN", "starting_structure": "a calculated one, made by putting other elements into a structure from the Materials Project or the Crystallography Open Database and relaxing it with the learned potential PET-OMat"}, "ground_state": {"method": "r²SCAN", "program": "dft", "energy_above_hull_meV_per_atom": 4, "magnetic_order": "none"}, "notes_on_the_results": {"notes": ["Without the coupling, the valence edge at Γ has three levels within 148 meV. With it, the second pair of levels there lies 94 meV lower than the first, and the third 330 meV lower. The closest fit to one threefold level has a split-off energy of 252 meV. That doesn't count as a value, since without the coupling another level lies only 235 meV beyond them, and may be among those pairs.", "Without the coupling, the conduction edge isn't a threefold level that lies clear of the other bands, so it gets no split-off energy.", "Spins at the valence edge: the band's two branches lie within 1 meV of each other. Near Γ they have no splitting that is linear in k, or one with a coefficient under 0.05 eV Å.", "Spins at the conduction edge: the band's two branches lie within 1 meV of each other. Near the zone-boundary point k = (0, 0.5, 1) they have no splitting that is linear in k, or one with a coefficient under 0.05 eV Å."]}, "run_times": {"this_property": ["r²SCAN+SOC single point with band energies (10 atoms, 49 k-points, with a search for the band edges): 2.2 min on 16 vCPUs (Intel Xeon)."]}}